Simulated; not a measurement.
{"series": "The open step along [1-100] between (0001) terraces, on the (11-26) faces of hcp crystals", "what_changes": "the crystal", "about": "These values are gathered from the members' own records, and the series may have further members that aren't given here. A pair of members is compared in the methods that have both. The methods disagree on it if two put it in opposite orders, each by more than any stated margin, and it's otherwise too close to tell if one is within that margin. Signs are counted likewise. A percentage is null where the mean size is within the margin. Agreement between methods doesn't show that they're right.", "quantities": [{"quantity": "the step's energy, in meV/Å", "methods_and_checks": [{"for": ["Co"], "about": "Single points in VASP on PBEsol's structures, each stretched to the method's own bulk lattice, at 0 K and with no reconstruction. The slabs are about 18 Å thick, with 0.3 eV of smearing. The method missed our check against 13 measured step energies: r²SCAN+rVV10 was within 20% on Cu, Ag, Pt and Pb, but far off on TiN(111) and Nb(110). Its dipoles were 28% and 76% under two measured ones. For cobalt, r²SCAN+rVV10 may be unreliable. Unlike PBEsol, RPBE and the LDA, it puts the fcc crystal below the hcp one in our runs, and its energies of steps on fcc Co(100) are 53 to 71% above PBEsol's."}, {"for": ["Ru"], "about": "Single points in VASP on PBEsol's structures, each stretched to the method's own bulk lattice, at 0 K and with no reconstruction. The slabs are about 18 Å thick, with 0.3 eV of smearing. The method missed our check against 13 measured step energies: r²SCAN+rVV10 was within 20% on Cu, Ag, Pt and Pb, but far off on TiN(111) and Nb(110). Its dipoles were 28% and 76% under two measured ones."}], "members": [{"member": "Co", "r²SCAN+rVV10": 192.5, "PBEsol": 215.2, "RPBE": 170.0, "LDA": 231.0}, {"member": "Ru", "note": "In r²SCAN+rVV10, spin lowers the thinner slab by 5 meV for each period of step, so that method's values, which are without spin, aren't of its lowest state. The other methods weren't tried with spin.", "r²SCAN+rVV10": 270.4, "PBEsol": 272.0, "RPBE": 222.7, "LDA": 283.7}], "agreement": {"margin": 3.0, "all methods": {"on_each_member's_sign": {"agree": 2, "disagree": 0}, "on_each_pair's_order": {"agree": 1, "disagree": 0}}, "PBEsol against r²SCAN+rVV10": {"on_each_member's_sign": {"agree": 2, "disagree": 0}, "on_each_pair's_order": {"agree": 1, "disagree": 0}, "mean_difference": 12.2, "mean_absolute_difference_as_percent_of_the_mean_size": 5.2, "mean_absolute_difference_in_changes_between_members_as_percent_of_their_mean_size": 27.1}, "RPBE against r²SCAN+rVV10": {"on_each_member's_sign": {"agree": 2, "disagree": 0}, "on_each_pair's_order": {"agree": 1, "disagree": 0}, "mean_difference": -35.1, "mean_absolute_difference_as_percent_of_the_mean_size": 15.2, "mean_absolute_difference_in_changes_between_members_as_percent_of_their_mean_size": 32.3}, "LDA against r²SCAN+rVV10": {"on_each_member's_sign": {"agree": 2, "disagree": 0}, "on_each_pair's_order": {"agree": 1, "disagree": 0}, "mean_difference": 25.9, "mean_absolute_difference_as_percent_of_the_mean_size": 11.2, "mean_absolute_difference_in_changes_between_members_as_percent_of_their_mean_size": 32.3}}}, {"quantity": "the step's dipole, in debye for each period", "methods_and_checks": [{"for": ["Co"], "about": "Single points in VASP on PBEsol's structures, each stretched to the method's own bulk lattice, at 0 K and with no reconstruction. The slabs are about 18 Å thick, with 0.3 eV of smearing. The method missed our check against 13 measured step energies: r²SCAN+rVV10 was within 20% on Cu, Ag, Pt and Pb, but far off on TiN(111) and Nb(110). Its dipoles were 28% and 76% under two measured ones. For cobalt, r²SCAN+rVV10 may be unreliable. Unlike PBEsol, RPBE and the LDA, it puts the fcc crystal below the hcp one in our runs, and its energies of steps on fcc Co(100) are 53 to 71% above PBEsol's."}, {"for": ["Ru"], "about": "Single points in VASP on PBEsol's structures, each stretched to the method's own bulk lattice, at 0 K and with no reconstruction. The slabs are about 18 Å thick, with 0.3 eV of smearing. The method missed our check against 13 measured step energies: r²SCAN+rVV10 was within 20% on Cu, Ag, Pt and Pb, but far off on TiN(111) and Nb(110). Its dipoles were 28% and 76% under two measured ones."}], "members": [{"member": "Co", "PBEsol": 0.33, "RPBE": 0.306, "LDA": 0.315}, {"member": "Ru", "note": "In r²SCAN+rVV10, spin lowers the thinner slab by 5 meV for each period of step, so that method's values, which are without spin, aren't of its lowest state. The other methods weren't tried with spin.", "r²SCAN+rVV10": 0.364, "PBEsol": 0.36, "RPBE": 0.341, "LDA": 0.351}], "agreement": {"margin": 0.02, "all methods": {"on_each_member's_sign": {"agree": 2, "disagree": 0}, "on_each_pair's_order": {"agree": 1, "disagree": 0}}, "RPBE against PBEsol": {"on_each_member's_sign": {"agree": 2, "disagree": 0}, "on_each_pair's_order": {"agree": 1, "disagree": 0}, "mean_difference": -0.0215, "mean_absolute_difference_as_percent_of_the_mean_size": 6.2, "mean_absolute_difference_in_changes_between_members_as_percent_of_their_mean_size": 16.7}, "LDA against PBEsol": {"on_each_member's_sign": {"agree": 2, "disagree": 0}, "on_each_pair's_order": {"agree": 1, "disagree": 0}, "mean_difference": -0.012, "mean_absolute_difference_as_percent_of_the_mean_size": 3.5, "mean_absolute_difference_in_changes_between_members_as_percent_of_their_mean_size": 20.0}}}]}